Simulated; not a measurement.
{"formula": "In2AsP", "space_group": "P-4m2", "property": "point defect", "of": {"defect": "interstitial H"}, "method": {"name": "HSE06 supercell at one k-point, with the atoms held where r²SCAN+rVV10 left them after a search in PBEsol, and corrected for its size", "program": "VASP 6.6.1, with our DFT code for the band gap and the permittivities, and pydefect 0.10.1 for the correction", "known_error": "Hydrogen's levels were 0.09 eV from measured ones on average in eight semiconductors."}, "notes": ["Charges from +1 to −1 were calculated, in a supercell of 48 atoms whose images lie 11.2 Å apart. There, at one mean-value k-point, away from Γ, VASP relaxed twelve defect structures with PBEsol, and then, with r²SCAN+rVV10, the best at each charge that the defect held. A relaxation stops, often at its first step in the second functional, once it is predicted to gain under 4 meV more in the first or 8 meV in the second, and that gain is counted. One that runs out of steps may have up to 50 meV left. The size correction (after Kumagai and Oba) uses a static permittivity of 13.9 to 14.0 by axis.", "Only its likeliest places were calculated, so a lower one may have been missed. Only the nearest neighbours are listed, so longer bonds may be left out.", "A shallow level's depth isn't the hybrid's own, since the model takes its mass and permittivity from the study in r²SCAN."], "caution": "Some of these results are doubtful; see the notes after them.", "structure": {"cell": {"a": 4.231, "c": 5.98}, "sites": [["In", "2g", 0, 0.5, 0.2578], ["As", "1a", 0, 0, 0], ["P", "1c", 0.5, 0.5, 0.5]], "relaxed_in": "r²SCAN+rVV10", "starting_structure": "a calculated one from the Materials Project"}, "values": {"host_band_gap_eV": 0.88, "stable_charges": [1, 0], "transition_levels": [{"charges": "+1/0", "above_valence_band_eV": 0.88, "below_conduction_band_eV": 0.0, "kind": "shallow donor"}]}, "ground_state": {"method": "r²SCAN+rVV10", "program": "our DFT code", "energy_above_hull_meV_per_atom": 5, "magnetic_order": "none"}, "notes_on_the_results": {"notes": ["VASP then ran HSE06 on three of the defect's structures and on the perfect cell, with the atoms held. Those are the states that were stable in r²SCAN or might become so, and the hybrid hasn't tested any other charge. The valence-band top is the perfect cell's highest level, moved by r²SCAN's step from its k-point to the true top, and the gap of 0.9 eV is HSE06's by our DFT code.", "As the Fermi level rises through the gap, the defect's charge goes from +1 to 0. (+1/0) is shallow: no deeper state of its electron was found, and a hydrogen-like model with a calculated band mass of 0.069 free-electron masses binds it by under 0.01 eV. No negative state was found to be stable in the gap (though the crossing (+1/−1) lies only 0.27 eV inside the conduction band).", "Counting from the valence-band top, the study from r²SCAN+rVV10's energies, in the same gap, has (+1/0) shallow, under 0.01 eV from the conduction-band bottom by a hydrogen-like model.", "At a charge of +1, it has 1 P at 1.40 Å.", "Another form of this crystal is 3 meV per atom lower, so this one may be unstable to a distortion that this supercell can't hold.", "The remaining notes are on the crystal's structure and ground state.", "At its size, the gap in r²SCAN+rVV10 is typically 20 to 40% too narrow, by our tests, and can be under half the real one."]}, "run_times": {"this_property": ["Our DFT code, r²SCAN single point, 2 runs (4 atoms): 4 s (96 k-points) and 6 s (392 k-points) on 4 vCPUs (AMD EPYC).", "Our DFT code, r²SCAN single point with band energies, 3 runs (4 atoms): from 6 s (216 k-points, bands at 3 k-points) to 10 s (216 k-points, bands at 123 k-points) on 4 vCPUs (AMD EPYC), summing to 22 s.", "Our DFT code, HSE06 single point (4 atoms, 245 k-points): 21 s on 16 vCPUs (AMD EPYC).", "Our DFT code, r²SCAN DFPT Γ-point phonons, permittivity and Born charges with their ground state (4 atoms, 392 k-points, further k-points of its own for the field's response): 32 s on 16 vCPUs (AMD EPYC).", "pydefect, finite-size charge corrections, 15 runs: 2 s each on 4 vCPUs (AMD EPYC), summing to 30 s.", "Its runs, timed or not, include those on the perfect crystal, and the semilocal search for the defect's structures."]}}